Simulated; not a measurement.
{"formula": "RbNaUCl6", "space_group": "P-31c", "property": "magnetic ground state among collinear orders", "method": {"name": "r²SCAN+U (U = 1 eV on uranium)", "program": "dft", "known_error": "On oxides and halides of Ce and uranium we have tested it on only two measured magnets, which are too few to give its error."}, "notes": ["The moments are spins alone, and a site's is that within a sphere whose radius is about 0.4 of its atom's shortest bond.", "The values with spin–orbit coupling rest on a further run, with no atom moved and the spins started along c. All the others leave it out. A small change in an actinide's spin doesn't show that the coupling matters little.", "The moments on uranium are the spins alone, without the orbital moment, which opposes the spin and is usually as large or larger. The real moments on uranium, and their order, may be quite different, or they may vanish.", "This is the lowest state found from seven collinear starts.", "In our tests on UO₂, CeO₂ and CeF₃, the gap in r²SCAN+U was about 1 to 3 eV too narrow (against the measured gaps in Chen and Kaltsoyannis, J. Phys. Chem. C 126, 11426, 2022; Lukens et al., Chemical Science, 2023; and Itoh et al., Journal of Luminescence, 2009).", "With spin–orbit coupling a gap in r²SCAN+U is usually too narrow, so it needn't be nearer the real one than the gap without."], "caution": "Some of these results are doubtful; see the notes after them.", "values": {"magnetic_order": "ferromagnetic", "kind_of_order_is_decided_in_this_method": false, "net_moment_μB_per_formula_unit": 2.0, "magnetisation_T": 0.075, "site_moments_μB": {"U": 1.89}, "with_spin_orbit": {"sizes_of_spin_moments_μB": {"U": 1.77}, "net_spin_moment_μB_per_formula_unit": 1.9}, "without_it_on_the_same_k_points": {"sizes_of_spin_moments_μB": {"U": 1.89}, "net_spin_moment_μB_per_formula_unit": 2.0}}, "structure": {"cell": {"a": 7.103, "c": 14.207}, "sites": [["Rb", "2b", 0, 0, 0], ["Na", "2c", "1/3", "2/3", 0.25], ["U", "2d", "2/3", "1/3", 0.25], ["Cl", "12i", 0.018, 0.3778, 0.6422]], "relaxed_in": "r²SCAN+U (U = 1 eV on uranium)", "starting_structure": "a calculated one from the Alexandria database"}, "ground_state": {"method": "r²SCAN+U", "program": "dft", "energy_above_hull_meV_per_atom": 0}, "notes_on_the_results": {"notes": ["The magnetic order is undecided, since the lowest states are too close to rank with confidence. One of them has opposed spins and no net moment, and the values are for another. The spins lie 7.1 Å or more apart and hardly couple, so they would be paramagnetic at all but the lowest temperatures.", "The electrons with a U may settle in several states, and this is the lowest that a search found in this cell."]}}